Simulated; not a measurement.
{"material": "amorphous AlN", "defect": "H in place of N", "method": "These results are calculated by density functional theory, in the hybrid HSE06 unless a key names another functional. The film is modelled by 6 periodic cells, with no surface, which were chosen from 12 for a low energy and a wide gap. First the learned potential PET-MAD-S 1.6 quenched them from the melt at about 100 K/ps, with springs to keep hot anions from pairing. r²SCAN then aged each by keeping whichever of over 100 local disturbances lowered it, and r²SCAN+rVV10 relaxed it to zero stress. Plain r²SCAN then relaxed its atoms once more. Each site is a random N atom of a cell. The film only relaxes about the defect, and isn't melted or annealed with it, so an impurity that was there during growth may be bonded otherwise. Our plane-wave PAW DFT code relaxed each charge at fixed volume and spin, first in r²SCAN (500 eV) from distorted starts and from the neighbouring charges' structures, and then in HSE06 (450 eV) from the best of those, at the k-point (¼, ¼, ¼), with Γ too for the band edges. Spin–orbit coupling and zero-point motion are left out. Charged cells have Kumagai and Oba's correction, and vertical levels that of Gake et al., both in our own code, with the film's dielectric constants from perturbation theory in r²SCAN, at Γ in one to three of its cells. A carrier that is trapped away from the defect gets a point charge of its own, even in a neutral cell. Where such a neutral has one pair and no spin, the defect's point charge is shifted by the dipole of the ions' moves. With a distant carrier the correction is rough, and can be off by more than the error stated below.", "known_error": "In our tests, mostly on vacancies, H and main-group guests in oxides and nitrides, a site's thermodynamic level in HSE06 moved by 0.05 eV in VASP at the same structures (root mean square), by 0.2 in a cell four times as large, and by 0.2 with 60% more starts, which moved a mean of six sites by 0.1. Most hardly moved, and a few by 1 eV or more. Those starts moved HSE06's vertical levels by 0.4 eV, and formation energies in both HSE06 and r²SCAN by 0.2, apart from two sites in Si₃N₄. Where we compared them, HSE06's gaps of such cells lay from about 1.5 eV under measured ones (SiO₂ and AlN) to about 1 over (Nb₂O₅), so whether a level near an edge is in a real film's gap isn't settled.", "check_against_measurements": "We found no measured level of an identified defect in an amorphous nitride. In HSE06, eleven vertical levels in amorphous oxides were 0.9 eV from measured absorption, photoemission and detrapping energies (root mean square), which misses our bar of 0.6, though an absorption also has the attraction that these leave out. The error in a change was 1.2 eV, against 2.1 for predicting none. HSE06's thermodynamic levels in two silicate glasses failed against redox potentials in melts: under 80% of pairs were in order, and changes were worse than predicting none. A melt compensates each charge and these cells don't, and the errors follow the defect's charge, by about 1 eV for each unit.", "definitions": "A level is the Fermi level at which two relaxed charges are equal in energy, whatever barrier lies between them. A vertical level keeps the atoms of its first charge, and has no attraction between electron and hole. Each method's edges are its own highest filled and lowest empty levels of the same cell with nothing added. They can be tail states, and they and the film's own traps can lie on the miscoordinated atoms that a fast quench leaves. U is the level at which a charge gains an electron less that at which it loses one. It is given only at sites where every carrier is on or beside the defect, so its mean needn't be the difference of the mean levels. A carrier counts as spread if under about half of it lies in a sphere of 15 atoms' volume. So small a cell can't hold a shallow, hydrogen-like state. A state with no unpaired electron is spin-restricted. Each method has its own state of each charge, which is the lowest that it found before any correction, except that one with a spread carrier has to be 0.7 eV lower to count, and one with a carrier trapped elsewhere 0.5 eV. Charges that weren't tried can be lower, as the film itself can trap further carriers. A bond is any contact within 0.45 Å of the covalent radii's sum that no third atom bridges at over 80°. But two cations, or two anions, that have two N or O neighbours in common count as bonded only if they share a filled orbital near the gap. Formation energies have the Fermi level at the method's own valence edge, and exchange atoms with H₂ molecules and N₂ molecules. They leave out what the glass itself gained, where undoing the defect shows a gain.", "charges_tried": ["+2", "+1", "0", "−1"], "sites": 6, "levels": [{"charges": "+2/+1", "above_valence_edge_in_hse06_ev": {"mean": 2.06, "standard_deviation": 0.41, "sites": 6}, "below_conduction_edge_in_hse06_ev": {"mean": 1.46, "standard_deviation": 0.4, "sites": 6}, "above_valence_edge_by_site_in_hse06_ev": [2.51, 2.16, 1.5, 1.61, 2.31, 2.26], "above_valence_edge_where_all_carriers_are_on_or_beside_the_defect_in_hse06_ev": {"mean": 1.97, "standard_deviation": 0.49, "sites": 4}, "above_valence_edge_in_r2scan_ev": {"mean": 1.41, "standard_deviation": 0.41, "sites": 6}, "notes_on_hse06": ["At 2 of the 6 sites the spin changes on the atoms beside the H, and hardly on the H itself.", "At 2 of the 6 sites a carrier lies mainly on the film's atoms beyond the defect's first neighbours at charge +1, in a trap that the film has anyway or that the defect made."]}, {"charges": "+1/0", "above_valence_edge_in_hse06_ev": {"mean": 1.56, "standard_deviation": 0.48, "sites": 6}, "below_conduction_edge_in_hse06_ev": {"mean": 1.96, "standard_deviation": 0.4, "sites": 6}, "above_valence_edge_by_site_in_hse06_ev": [1.99, 1.68, 0.71, 1.95, 1.3, 1.7], "above_valence_edge_where_all_carriers_are_on_or_beside_the_defect_in_hse06_ev": {"mean": 1.59, "standard_deviation": 0.6, "sites": 4}, "above_valence_edge_in_r2scan_ev": {"mean": 1.13, "standard_deviation": 0.53, "sites": 6}, "notes_on_hse06": ["At 2 of the 6 sites the spin changes on the atoms beside the H, and hardly on the H itself.", "At 2 of the 6 sites a carrier lies mainly on the film's atoms beyond the defect's first neighbours at charge +1 and 0, in a trap that the film has anyway or that the defect made."]}, {"charges": "0/−1", "above_valence_edge_in_hse06_ev": null, "below_conduction_edge_in_hse06_ev": null, "above_valence_edge_by_site_in_hse06_ev": [3.27, 2.88, 3.47, 3.69, null, 3.65], "above_valence_edge_where_all_carriers_are_on_or_beside_the_defect_in_hse06_ev": {"mean": 3.58, "standard_deviation": 0.16, "sites": 2}, "above_valence_edge_in_r2scan_ev": null, "notes_on_hse06": ["At 3 of the 6 sites it lies above the conduction edge, so charge −1 is at best metastable.", "At 2 of the 6 sites a carrier lies mainly on the film's atoms beyond the defect's first neighbours at charge −1, in a trap that the film has anyway or that the defect made.", "At 2 of the 6 sites the spin changes on the atoms beside the H, and hardly on the H itself.", "At 1 of the 6 sites a carrier lies mainly on the film's atoms beyond the defect's first neighbours at charge 0 and −1, in a trap that the film has anyway or that the defect made.", "At 1 of the 6 sites there is no value, as our model of point charges can't reliably place the carriers of charge −1."]}, {"charges": "+2/0", "above_valence_edge_in_hse06_ev": {"mean": 1.81, "standard_deviation": 0.38, "sites": 6}, "below_conduction_edge_in_hse06_ev": {"mean": 1.71, "standard_deviation": 0.32, "sites": 6}, "above_valence_edge_by_site_in_hse06_ev": [2.25, 1.92, 1.11, 1.78, 1.8, 1.98], "above_valence_edge_where_all_carriers_are_on_or_beside_the_defect_in_hse06_ev": {"mean": 1.78, "standard_deviation": 0.49, "sites": 4}, "above_valence_edge_in_r2scan_ev": {"mean": 1.27, "standard_deviation": 0.41, "sites": 6}, "notes_on_hse06": ["At 2 of the 6 sites a carrier lies mainly on the film's atoms beyond the defect's first neighbours at charge 0, in a trap that the film has anyway or that the defect made."]}], "vertical_levels": [{"from_charge": "+2", "to_charge": "+1", "above_valence_edge_in_hse06_ev": {"mean": 3.08, "sites": 1}, "below_conduction_edge_in_hse06_ev": {"mean": 0.52, "sites": 1}, "above_valence_edge_by_site_in_hse06_ev": [null, null, null, 3.08, null, null], "notes_on_hse06": ["At 5 of the 6 sites there is no value, as a carrier lay away from the defect, the orbital nearest the gap wasn't the defect's, the changed state wasn't found on it, or a calculation failed. Any mean leaves such sites out."]}, {"from_charge": "+1", "to_charge": "+2", "above_valence_edge_in_hse06_ev": {"mean": 0.29, "standard_deviation": 0.04, "sites": 2}, "below_conduction_edge_in_hse06_ev": {"mean": 3.22, "standard_deviation": 0.17, "sites": 2}, "above_valence_edge_by_site_in_hse06_ev": [null, null, 0.32, 0.26, null, null], "notes_on_hse06": ["At 4 of the 6 sites there is no value, as a carrier lay away from the defect, the orbital nearest the gap wasn't the defect's, the changed state wasn't found on it, or a calculation failed. Any mean leaves such sites out."]}, {"from_charge": "+1", "to_charge": "0", "above_valence_edge_in_hse06_ev": {"mean": 2.95, "standard_deviation": 0.1, "sites": 2}, "below_conduction_edge_in_hse06_ev": {"mean": 0.57, "standard_deviation": 0.03, "sites": 2}, "above_valence_edge_by_site_in_hse06_ev": [null, null, 2.88, 3.02, null, null], "notes_on_hse06": ["At 4 of the 6 sites there is no value, as a carrier lay away from the defect, the orbital nearest the gap wasn't the defect's, the changed state wasn't found on it, or a calculation failed. Any mean leaves such sites out."]}, {"from_charge": "−1", "to_charge": "0", "above_valence_edge_in_hse06_ev": {"mean": 2.86, "sites": 1}, "below_conduction_edge_in_hse06_ev": {"mean": 0.75, "sites": 1}, "above_valence_edge_by_site_in_hse06_ev": [null, null, null, 2.86, null, null], "notes_on_hse06": ["At 5 of the 6 sites there is no value, as a carrier lay away from the defect, the orbital nearest the gap wasn't the defect's, the changed state wasn't found on it, a calculation failed, or a relaxed state is in doubt. Any mean leaves such sites out."]}], "u_by_charge_in_hse06_ev": {"+1": {"mean": -0.38, "standard_deviation": 0.5, "sites": 4}, "0": {"mean": 2.25, "standard_deviation": 0.72, "sites": 2}}, "states_in_hse06": [{"charge": "+2", "sites_where_it_is_the_lowest_of_the_charges_tried_somewhere_in_the_gap": 5, "sites_where_the_lowest_charge_is_unknown_as_one_has_no_energy": 1, "sites_by_unpaired_electrons": {"0": 6}, "bonds_of_the_added_H": {"Al": {"mean_number": 2.0, "mean_length_angstrom": 1.8}}, "formation_energy_in_hse06_ev": {"mean": -0.08, "standard_deviation": 0.84, "sites": 6}, "formation_energy_in_r2scan_ev": {"mean": 1.33, "standard_deviation": 0.86, "sites": 6}}, {"charge": "+1", "sites_by_where_its_carriers_lie": {"on or beside the defect": 4, "some trapped elsewhere in the film": 2}, "sites_where_it_is_the_lowest_of_the_charges_tried_somewhere_in_the_gap": 1, "sites_where_the_lowest_charge_is_unknown_as_one_has_no_energy": 1, "sites_by_unpaired_electrons": {"1": 6}, "sites_by_element_with_most_spin": {"Al": 6}, "the_guests_spin_and_bonds_are_of": "the 4 of these sites with no carrier elsewhere", "spin_on_the_added_H_where_the_state_has_unpaired_electrons": {"mean": 0.15, "standard_deviation": 0.02, "sites": 4}, "bonds_of_the_added_H": {"Al": {"mean_number": 2.0, "mean_length_angstrom": 1.72}}, "formation_energy_in_hse06_ev": {"mean": 1.98, "standard_deviation": 0.57, "sites": 6}, "formation_energy_in_r2scan_ev": {"mean": 2.74, "standard_deviation": 0.6, "sites": 6}}, {"charge": "0", "sites_by_where_its_carriers_lie": {"on or beside the defect": 4, "some trapped elsewhere in the film": 2}, "sites_where_it_is_the_lowest_of_the_charges_tried_somewhere_in_the_gap": 5, "sites_where_the_lowest_charge_is_unknown_as_one_has_no_energy": 1, "sites_by_unpaired_electrons": {"0": 6}, "the_guests_spin_and_bonds_are_of": "the 4 of these sites with no carrier elsewhere", "bonds_of_the_added_H": {"Al": {"mean_number": 2.0, "mean_length_angstrom": 1.69}}, "formation_energy_in_hse06_ev": {"mean": 3.54, "standard_deviation": 0.76, "sites": 6}, "formation_energy_in_r2scan_ev": {"mean": 3.87, "standard_deviation": 0.7, "sites": 6}}, {"charge": "−1", "sites_by_where_its_carriers_lie": {"some trapped elsewhere in the film": 4, "on or beside the defect": 2}, "sites_where_it_is_the_lowest_of_the_charges_tried_somewhere_in_the_gap": 2, "sites_where_the_lowest_charge_is_unknown_as_one_has_no_energy": 1, "sites_by_unpaired_electrons": {"1": 6}, "sites_by_element_with_most_spin": {"Al": 6}, "the_guests_spin_and_bonds_are_of": "the 2 of these sites with no carrier elsewhere", "spin_on_the_added_H_where_the_state_has_unpaired_electrons": {"mean": 0.09, "standard_deviation": 0.01, "sites": 2}, "bonds_of_the_added_H": {"Al": {"mean_number": 1.5, "mean_length_angstrom": 1.68}}, "formation_energy_in_hse06_ev": null, "formation_energy_in_r2scan_ev": null}], "film": {"cells": 6, "atoms_in_a_cell": {"Al": 54, "N": 54}, "atoms_of_all_its_cells_by_number_of_bonds_in_r2scan": {"Al": {"3": 6, "4": 301, "5": 17}, "N": {"3": 14, "4": 291, "5": 19}}, "density_in_r2scan_rvv10_g_per_cm3": 3.12, "static_dielectric_constant_in_r2scan": 9.81, "electronic_dielectric_constant_in_r2scan": 4.37, "gap_in_hse06_ev": 3.52, "gap_in_r2scan_ev": 2.77, "cells_found_to_trap_one_hole_stably_with_nothing_added_in_hse06": "6 of 6", "level_of_that_hole_above_valence_edge_in_hse06_ev": {"mean": 0.6, "standard_deviation": 0.09, "sites": 6}, "cells_found_to_trap_one_electron_stably_with_nothing_added_in_hse06": "5 of 6", "level_of_that_electron_above_valence_edge_in_hse06_ev": {"mean": 3.32, "standard_deviation": 0.23, "sites": 6}}, "run_times": ["a batch of r²SCAN relaxations in our DFT code, 124 runs (108 atoms): 9 to 922 s each on 16 vCPUs (AMD EPYC, Intel Xeon).", "a batch of r²SCAN single points in our DFT code, 6 runs (108 atoms): 7 to 10 s each on 16 vCPUs (AMD EPYC).", "a batch of HSE06 relaxations in our DFT code, 40 runs (2 to 108 atoms): 13 to 604 s each on 16 vCPUs (AMD EPYC).", "a batch of HSE06 single points in our DFT code, 8 runs (108 atoms): 16 to 228 s each on 16 vCPUs (AMD EPYC)."]}